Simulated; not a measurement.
{"material": "amorphous Al₀.₇Si₀.₃O₁.₆₅ on 4H-SiC", "family": "amorphous insulators on GaN and silicon carbide", "design": {"channel": "4H-SiC", "host": "Al", "guest": "Si", "share": 0.3, "nitrogen": 0}, "what": "one cell of amorphous Al₀.₇Si₀.₃O₁.₆₅", "formula": "Al32O76Si14", "method": "Quenched from the melt with the learned potential PET-MAD, which also gave the vibrations, and relaxed with its cell in r²SCAN (our DFT code). The gap with vibrations is from one snapshot, so its difference from the gap at rest is noisy. A gap is at Γ. It passes over one filled level for every 20 anions, and up to as many empty ones that are spread over fewer than ten atoms. Our DFT code is version 0.2.0, and VASP is version 6.6.1, in our patched build r10. PET-MAD gives forces in two ways, as the gradient of its energy and by a quicker direct prediction, which needn't agree with it. This cell was quenched with the gradient, and the glasses in the method's own check against measurements with the direct forces. The optical permittivity is from r²SCAN in VASP.", "check_against_measurements": {"summary": "Barriers for holes were compared with 18 photoemission values from three groups, mostly of simple oxides on GaN. A change of insulator within one group's values was 0.63 eV off, against 1.03 eV for predicting no change, but among the metal oxides alone it was hardly better than predicting no change. Barriers for electrons failed the same check (1.6 eV off, no better than no change), and oxynitrides, the interface's own dipole and the other properties are unchecked.", "properties": {"barrier for holes": {"bar": "missed, with an error in a change of 0.63 eV, where 0.5 was allowed and predicting no change gives 1.03", "least_change_taken_as_resolved": "0.65 eV"}}, "failed": {"barrier for electrons": "an error in a change of 1.63 eV, against a bar of 0.50 and 1.60 for predicting no change"}}, "known_limit": "Against 12 measured cases on GaN and SiC, ten of this method's conduction edges were within about 0.8 eV, as often high as low. MgO's was about 3 eV too low, and that of an oxide of Al and Ti 1.5 eV too high. So a change in the barrier for electrons between insulators was no better than predicting none.", "caveats": ["By our own rule, a cell is partly crystallised if its cations' strongest Bragg peak is over half a perfect crystal's. Glassy ones have 0.15 to 0.4 of it, and some lie between.", "The hybrid's gaps of these glasses can miss those of real films by about 2 eV either way. Silica's is 9.9 eV against a measured 8.9 (Afanas'ev and Stesmans, 2000), and MgO's barriers on GaN are 2.3 eV for holes and 0.1 for electrons, against a measured 1.2 and 2.8 (Supardan and colleagues, 2019)."], "quench_ps": 14.4, "partly_crystallised": false, "density_g_cm3": 2.6, "optical_permittivity_zz": 2.389, "gap_ev": {"r2scan": 4.326, "hse06": 5.408, "dielectric_dependent_pbe0": 7.861, "dielectric_dependent_pbe0_with_vibrations": 7.407}, "cations": {"Al": {"anions_around": 4.281, "median_bond_angstrom": 1.787}, "Si": {"anions_around": 4.0, "median_bond_angstrom": 1.618}}, "largest_force_left_ev_angstrom": 0.03, "structure_from_learned_potential": {"lattice_angstrom": [[11.679, 0.0, 0.0], [0.0, 11.679, 0.0], [0.0, 0.0, 11.679]], "sites_fractional": [["Al", 0.4429, 0.8504, 0.419], ["Al", 0.5672, 0.572, 0.0056], ["O", 0.6228, 0.7825, 0.736], ["Al", 0.6525, 0.4295, 0.4754], ["O", 0.8652, 0.1516, 0.308], ["O", 0.4684, 0.1679, 0.9052], ["O", 0.7199, 0.7488, 0.3074], ["Si", 0.9851, 0.8511, 0.2401], ["Si", 0.9332, 0.8076, 0.7675], ["O", 0.7976, 0.3436, 0.8199], ["Al", 0.8583, 0.2571, 0.1969], ["O", 0.6301, 0.8404, 0.1222], ["Al", 0.674, 0.1219, 0.6257], ["O", 0.3312, 0.4628, 0.7419], ["O", 0.5421, 0.183, 0.5966], ["O", 0.6745, 0.9764, 0.6509], ["Al", 0.446, 0.5047, 0.4338], ["Si", 0.2704, 0.534, 0.6442], ["O", 0.8599, 0.8584, 0.1801], ["Si", 0.9353, 0.3476, 0.774], ["O", 0.9327, 0.2177, 0.0767], ["O", 0.8749, 0.1188, 0.884], ["O", 0.9299, 0.2597, 0.6601], ["O", 0.963, 0.4719, 0.7307], ["O", 0.4681, 0.5543, 0.897], ["Si", 0.6969, 0.7005, 0.8184], ["O", 0.2974, 0.1836, 0.0623], ["O", 0.3078, 0.7061, 0.1737], ["Al", 0.6813, 0.4274, 0.754], ["O", 0.6742, 0.2098, 0.9906], ["O", 0.4458, 0.9733, 0.7491], ["Al", 0.0391, 0.153, 0.614], ["Al", 0.7568, 0.2024, 0.8669], ["O", 0.72, 0.3087, 0.1795], ["O", 0.5279, 0.0593, 0.1159], ["Al", 0.7191, 0.862, 0.5575], ["O", 0.1988, 0.6393, 0.7007], ["O", 0.5354, 0.3689, 0.7783], ["Al", 0.5754, 0.0876, 0.9836], ["Al", 0.2025, 0.7872, 0.0965], ["O", 0.2592, 0.0049, 0.8896], ["O", 0.2574, 0.8489, 0.7464], ["O", 0.3487, 0.2182, 0.6991], ["Al", 0.4983, 0.2155, 0.4553], ["O", 0.0657, 0.0764, 0.7296], ["Al", 0.1098, 0.0048, 0.844], ["O", 0.6524, 0.1662, 0.7689], ["Si", 0.2189, 0.5294, 0.2997], ["O", 0.8097, 0.952, 0.4655], ["O", 0.5144, 0.6065, 0.139], ["O", 0.3661, 0.5342, 0.3029], ["O", 0.7684, 0.3691, 0.4068], ["O", 0.9675, 0.3681, 0.4753], ["Al", 0.7516, 0.0783, 0.3857], ["O", 0.1576, 0.2397, 0.5697], ["Al", 0.8751, 0.6821, 0.439], ["O", 0.6472, 0.4435, 0.008], ["O", 0.2541, 0.0408, 0.5899], ["O", 0.0721, 0.7717, 0.1752], ["Al", 0.4915, 0.2116, 0.7455], ["Al", 0.1163, 0.3677, 0.5019], ["Al", 0.9588, 0.9243, 0.5145], ["O", 0.15, 0.472, 0.6021], ["Al", 0.1569, 0.7434, 0.8156], ["O", 0.5991, 0.1413, 0.3675], ["Si", 0.635, 0.3232, 0.0743], ["Al", 0.2284, 0.0549, 0.0387], ["O", 0.4269, 0.8455, 0.9298], ["O", 0.8716, 0.5763, 0.3426], ["O", 0.0113, 0.2927, 0.8754], ["O", 0.9525, 0.371, 0.2386], ["O", 0.2316, 0.9324, 0.1105], ["O", 0.5883, 0.5634, 0.4487], ["O", 0.8195, 0.7663, 0.8351], ["O", 0.0324, 0.877, 0.8388], ["O", 0.104, 0.856, 0.5395], ["O", 0.0297, 0.9744, 0.2775], ["O", 0.9684, 0.7965, 0.3823], ["O", 0.1731, 0.6385, 0.3668], ["O", 0.5169, 0.3679, 0.4439], ["O", 0.1951, 0.7386, 0.9542], ["Al", 0.8927, 0.4373, 0.3564], ["O", 0.0144, 0.6936, 0.7598], ["Si", 0.289, 0.1719, 0.5834], ["Si", 0.4006, 0.2496, 0.0044], ["Si", 0.9773, 0.1797, 0.9552], ["O", 0.8952, 0.8655, 0.646], ["O", 0.36, 0.3574, 0.9293], ["Si", 0.4231, 0.4412, 0.84], ["Si", 0.3528, 0.9139, 0.8345], ["O", 0.328, 0.8166, 0.5033], ["O", 0.0855, 0.0915, 0.9703], ["O", 0.7717, 0.1676, 0.5235], ["O", 0.4991, 0.2957, 0.0941], ["O", 0.6938, 0.9792, 0.2752], ["O", 0.4802, 0.7205, 0.3339], ["O", 0.621, 0.9618, 0.9091], ["O", 0.1705, 0.4723, 0.1835], ["O", 0.9983, 0.6428, 0.5325], ["Al", 0.5866, 0.9254, 0.7619], ["Al", 0.0979, 0.7305, 0.4523], ["O", 0.6323, 0.7027, 0.9459], ["O", 0.5805, 0.8345, 0.4896], ["Si", 0.4205, 0.6542, 0.2252], ["O", 0.3547, 0.5474, 0.5391], ["Al", 0.566, 0.8391, 0.9914], ["O", 0.1057, 0.2093, 0.2894], ["Al", 0.6272, 0.7083, 0.416], ["Al", 0.1047, 0.3486, 0.2456], ["Al", 0.0443, 0.5791, 0.6631], ["Al", 0.548, 0.0351, 0.2599], ["O", 0.3517, 0.2052, 0.4656], ["O", 0.1806, 0.4123, 0.376], ["O", 0.7023, 0.5696, 0.7799], ["O", 0.7174, 0.3919, 0.61], ["O", 0.7556, 0.7162, 0.521], ["Al", 0.0127, 0.1066, 0.3363], ["Si", 0.7263, 0.8528, 0.2186], ["O", 0.004, 0.0728, 0.4905], ["Al", 0.2441, 0.8951, 0.5917], ["Al", 0.835, 0.3063, 0.5373], ["O", 0.443, 0.9658, 0.3316]]}, "structure_after_r2scan": {"lattice_angstrom": [[11.392, -0.038, -0.2], [-0.038, 11.868, 0.027], [-0.2, 0.027, 11.684]], "sites_fractional": [["Al", 0.438, 0.8568, 0.4144], ["Al", 0.5661, 0.5701, 0.0129], ["O", 0.6175, 0.7859, 0.7459], ["Al", 0.6778, 0.4518, 0.4562], ["O", 0.8679, 0.1415, 0.305], ["O", 0.4722, 0.1652, 0.9067], ["O", 0.7263, 0.7441, 0.315], ["Si", 0.9822, 0.8434, 0.2295], ["Si", 0.9287, 0.8036, 0.7813], ["O", 0.7991, 0.3505, 0.8158], ["Al", 0.8645, 0.2523, 0.2017], ["O", 0.6148, 0.8361, 0.1322], ["Al", 0.6768, 0.1187, 0.631], ["O", 0.333, 0.4558, 0.737], ["O", 0.552, 0.1955, 0.5974], ["O", 0.6737, 0.9762, 0.6557], ["Al", 0.4505, 0.5012, 0.4331], ["Si", 0.2735, 0.5308, 0.6401], ["O", 0.8503, 0.8574, 0.1715], ["Si", 0.9415, 0.3579, 0.777], ["O", 0.9442, 0.2234, 0.0817], ["O", 0.8792, 0.1338, 0.8818], ["O", 0.9415, 0.2661, 0.6685], ["O", 0.9665, 0.4818, 0.7358], ["O", 0.4639, 0.5462, 0.9026], ["Si", 0.6887, 0.6963, 0.8241], ["O", 0.299, 0.1793, 0.0587], ["O", 0.3048, 0.7087, 0.169], ["Al", 0.6822, 0.4326, 0.7423], ["O", 0.6793, 0.2167, 0.992], ["O", 0.4462, 0.9781, 0.7468], ["Al", 0.0416, 0.1596, 0.6118], ["Al", 0.7575, 0.2147, 0.8679], ["O", 0.7253, 0.3074, 0.1838], ["O", 0.5401, 0.0669, 0.1208], ["Al", 0.7264, 0.865, 0.5658], ["O", 0.2089, 0.6382, 0.6944], ["O", 0.5407, 0.3665, 0.7804], ["Al", 0.5841, 0.0881, 0.9874], ["Al", 0.2017, 0.7893, 0.0847], ["O", 0.2505, 0.0069, 0.875], ["O", 0.2544, 0.8511, 0.736], ["O", 0.353, 0.2108, 0.6988], ["Al", 0.5117, 0.2273, 0.4532], ["O", 0.0423, 0.0425, 0.6987], ["Al", 0.0916, 0.004, 0.8362], ["O", 0.6531, 0.1596, 0.7749], ["Si", 0.2166, 0.5278, 0.3009], ["O", 0.8211, 0.9537, 0.4782], ["O", 0.5141, 0.6054, 0.1447], ["O", 0.3658, 0.54, 0.3035], ["O", 0.7655, 0.3397, 0.4056], ["O", 0.9688, 0.364, 0.4806], ["Al", 0.7589, 0.0744, 0.3929], ["O", 0.1642, 0.2421, 0.5732], ["Al", 0.8557, 0.6818, 0.4266], ["O", 0.6519, 0.4472, 0.0178], ["O", 0.2546, 0.0425, 0.5799], ["O", 0.066, 0.7753, 0.1513], ["Al", 0.4983, 0.2123, 0.7472], ["Al", 0.1205, 0.3678, 0.5037], ["Al", 0.9642, 0.9491, 0.5587], ["O", 0.1461, 0.475, 0.6], ["Al", 0.1743, 0.7349, 0.8049], ["O", 0.6054, 0.1377, 0.3737], ["Si", 0.6388, 0.3256, 0.077], ["Al", 0.2302, 0.0536, 0.026], ["O", 0.4231, 0.8507, 0.9245], ["O", 0.8089, 0.5433, 0.3941], ["O", 0.0194, 0.3056, 0.8826], ["O", 0.952, 0.3748, 0.2456], ["O", 0.2327, 0.9319, 0.0955], ["O", 0.5854, 0.5729, 0.4512], ["O", 0.8214, 0.7447, 0.8449], ["O", 0.0103, 0.8849, 0.8598], ["O", 0.0909, 0.857, 0.5333], ["O", 0.0298, 0.9612, 0.28], ["O", 0.9637, 0.7627, 0.3493], ["O", 0.1666, 0.6339, 0.3651], ["O", 0.5324, 0.3753, 0.432], ["O", 0.2008, 0.7369, 0.9452], ["Al", 0.8842, 0.4232, 0.3639], ["O", 0.0242, 0.7053, 0.7522], ["Si", 0.2965, 0.1711, 0.5778], ["Si", 0.4025, 0.2455, 0.0013], ["Si", 0.9835, 0.1921, 0.958], ["O", 0.882, 0.8649, 0.6629], ["O", 0.3575, 0.3483, 0.9216], ["Si", 0.4251, 0.4347, 0.84], ["Si", 0.3494, 0.9197, 0.8266], ["O", 0.3191, 0.8199, 0.4936], ["O", 0.0881, 0.0995, 0.957], ["O", 0.7838, 0.1597, 0.5381], ["O", 0.5, 0.2979, 0.0931], ["O", 0.6929, 0.9703, 0.2876], ["O", 0.4793, 0.7302, 0.3313], ["O", 0.6248, 0.9601, 0.9174], ["O", 0.1688, 0.4676, 0.1846], ["O", 0.9906, 0.6428, 0.5241], ["Al", 0.5887, 0.9277, 0.7679], ["Al", 0.0877, 0.7306, 0.4435], ["O", 0.6271, 0.7008, 0.9518], ["O", 0.5789, 0.8429, 0.4905], ["Si", 0.4191, 0.6574, 0.2255], ["O", 0.3568, 0.54, 0.5358], ["Al", 0.5633, 0.8374, 0.9934], ["O", 0.104, 0.2051, 0.2852], ["Al", 0.6212, 0.7158, 0.4232], ["Al", 0.1068, 0.3443, 0.2474], ["Al", 0.0413, 0.5851, 0.6569], ["Al", 0.5486, 0.0365, 0.2647], ["O", 0.3602, 0.2119, 0.4646], ["O", 0.1848, 0.4098, 0.3782], ["O", 0.6856, 0.5704, 0.7784], ["O", 0.7281, 0.404, 0.6024], ["O", 0.7535, 0.7231, 0.5264], ["Al", 0.0191, 0.0949, 0.3336], ["Si", 0.7213, 0.8498, 0.2242], ["O", 0.0102, 0.0815, 0.4876], ["Al", 0.238, 0.8987, 0.5812], ["Al", 0.8335, 0.3019, 0.5424], ["O", 0.4356, 0.9707, 0.3275]]}, "run_times": ["r²SCAN and HSE06 on the channel's crystal in our DFT code (8 atoms): 8 s on 16 vCPUs (Intel Xeon).", "melt and quench of the insulator on the channel with PET-MAD, 10 runs (294 atoms): 681 to 2,397 s each on 16 vCPUs (AMD EPYC, Intel Xeon).", "r²SCAN relaxation of the stack in our DFT code, 10 runs (390 atoms): 151 to 297 s each on 16 vCPUs (AMD EPYC, Intel Xeon).", "melt, quench and vibrations of the glass with PET-MAD, on its energy's gradient, 6 runs (122 atoms): 3,114 to 6,176 s each on 4 vCPUs (AMD EPYC, Intel Xeon).", "r²SCAN relaxation of the glass in our DFT code, 6 runs (122 atoms): 150 to 490 s each on 16 vCPUs (AMD EPYC, Intel Xeon).", "levels of the glass in our DFT code, once with HSE06 and twice with dielectric-dependent PBE0, 6 runs (122 atoms): 171 to 415 s each on 16 vCPUs (AMD EPYC, Intel Xeon)."]}